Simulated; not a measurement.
{"material": "amorphous Ga₀.₈Al₀.₂O₁.₅ on 4H-SiC", "family": "amorphous insulators on GaN and silicon carbide", "design": {"channel": "4H-SiC", "host": "Ga", "guest": "Al", "share": 0.2, "nitrogen": 0}, "what": "one periodic stack of amorphous Ga₀.₈Al₀.₂O₁.₅ and 4H-SiC(0001), with two interfaces", "formula": "Al9Ga37C120H24O81Si120", "method": "Quenched from the melt with the learned potential PET-MAD, and partly relaxed in r²SCAN with the channel's inner planes held. The barriers use this stack's line-up, HSE06 edges for the channel, and dielectric-dependent PBE0 edges for the vibrating glass. The channel is two mirrored halves, whose backs are capped with hydrogen and face each other across a gap.", "check_against_measurements": {"summary": "Barriers for holes were compared with 18 photoemission values from three groups, mostly of simple oxides on GaN. A change of insulator within one group's values was 0.63 eV off, against 1.03 eV for predicting no change, but among the metal oxides alone it was hardly better than predicting no change. Barriers for electrons failed the same check (1.6 eV off, no better than no change), and oxynitrides, the interface's own dipole and the other properties are unchecked.", "properties": {"barrier for holes": {"bar": "missed, with an error in a change of 0.63 eV, where 0.5 was allowed and predicting no change gives 1.03", "least_change_taken_as_resolved": "0.65 eV"}}, "failed": {"barrier for electrons": "an error in a change of 1.63 eV, against a bar of 0.50 and 1.60 for predicting no change"}}, "known_limit": "Against 12 measured cases on GaN and SiC, ten of this method's conduction edges were within about 0.8 eV, as often high as low. MgO's was about 3 eV too low, and that of an oxide of Al and Ti 1.5 eV too high. So a change in the barrier for electrons between insulators was no better than predicting none.", "caveats": ["By our own rule, a cell is partly crystallised if its cations' strongest Bragg peak is over half a perfect crystal's. Glassy ones have 0.15 to 0.4 of it, and some lie between.", "The hybrid's gaps of these glasses can miss those of real films by about 2 eV either way. Silica's is 9.9 eV against a measured 8.9 (Afanas'ev and Stesmans, 2000), and MgO's barriers on GaN are 2.3 eV for holes and 0.1 for electrons, against a measured 1.2 and 2.8 (Supardan and colleagues, 2019)."], "quench_ps": 14.4, "partly_crystallised": false, "strongest_bragg_peak_of_the_cations": 0.262, "barriers_ev": {"electrons": -0.409, "holes": 2.284}, "r2scan_gap_at_one_k_point_ev": 1.969, "largest_force_left_ev_angstrom": 0.024, "structure_from_learned_potential": {"lattice_angstrom": [[9.228, 5.328, 0.0], [-9.228, 5.328, 0.0], [0.0, 0.0, 45.016]], "sites_fractional": [["Si", 0.0031, 0.5043, 0.6086], ["Si", 0.1685, 0.8368, 0.6099], ["Si", 0.9985, 0.0019, 0.6084], ["Si", 0.167, 0.3338, 0.6083], ["Si", 0.3316, 0.6686, 0.6106], ["Si", 0.3371, 0.1715, 0.6101], ["Si", 0.5039, 0.5013, 0.6082], ["Si", 0.6637, 0.8351, 0.6093], ["Si", 0.5022, 0.0049, 0.6098], ["Si", 0.6681, 0.3362, 0.6094], ["Si", 0.8369, 0.6714, 0.6079], ["Si", 0.8372, 0.1714, 0.61], ["C", 0.169, 0.6707, 0.5948], ["C", 0.3348, 0.0045, 0.5957], ["C", 0.1687, 0.1681, 0.5954], ["C", 0.3357, 0.502, 0.5961], ["C", 0.4976, 0.8347, 0.5958], ["C", 0.502, 0.3351, 0.5945], ["C", 0.668, 0.6689, 0.5949], ["C", 0.8316, 0.0017, 0.595], ["C", 0.6702, 0.1711, 0.5956], ["C", 0.834, 0.5025, 0.5953], ["C", 0.0015, 0.8363, 0.5948], ["C", 0.0029, 0.3363, 0.5946], ["Si", 0.1675, 0.6677, 0.5531], ["Si", 0.3335, 0.0009, 0.5535], ["Si", 0.1672, 0.1667, 0.5531], ["Si", 0.3336, 0.5005, 0.5533], ["Si", 0.4991, 0.8335, 0.5535], ["Si", 0.5002, 0.3332, 0.5528], ["Si", 0.6668, 0.667, 0.5529], ["Si", 0.8326, 0.0003, 0.5532], ["Si", 0.6674, 0.1675, 0.5534], ["Si", 0.8332, 0.5001, 0.553], ["Si", 0.0003, 0.8336, 0.5529], ["Si", 0.0004, 0.3336, 0.5529], ["C", 0.1667, 0.5, 0.539], ["C", 0.3333, 0.8333, 0.539], ["C", 0.1667, 1.0, 0.539], ["C", 0.3333, 0.3333, 0.539], ["C", 0.5, 0.6667, 0.539], ["C", 0.5, 0.1667, 0.539], ["C", 0.6667, 0.5, 0.539], ["C", 0.8333, 0.8333, 0.539], ["C", 0.6667, 1.0, 0.539], ["C", 0.8333, 0.3333, 0.539], ["C", 0.0, 0.6667, 0.539], ["C", 0.0, 0.1667, 0.539], ["Si", 0.1667, 0.5, 0.4969], ["Si", 0.3333, 0.8333, 0.4969], ["Si", 0.1667, 1.0, 0.4969], ["Si", 0.3333, 0.3333, 0.4969], ["Si", 0.5, 0.6667, 0.4969], ["Si", 0.5, 0.1667, 0.4969], ["Si", 0.6667, 0.5, 0.4969], ["Si", 0.8333, 0.8333, 0.4969], ["Si", 0.6667, 1.0, 0.4969], ["Si", 0.8333, 0.3333, 0.4969], ["Si", 0.0, 0.6667, 0.4969], ["Si", 0.0, 0.1667, 0.4969], ["C", 0.1667, 0.6667, 0.4829], ["C", 0.3333, 0.0, 0.4829], ["C", 0.1667, 0.1667, 0.4829], ["C", 0.3333, 0.5, 0.4829], ["C", 0.5, 0.8333, 0.4829], ["C", 0.5, 0.3333, 0.4829], ["C", 0.6667, 0.6667, 0.4829], ["C", 0.8333, 0.0, 0.4829], ["C", 0.6667, 0.1667, 0.4829], ["C", 0.8333, 0.5, 0.4829], ["C", 0.0, 0.8333, 0.4829], ["C", 0.0, 0.3333, 0.4829], ["Si", 0.1667, 0.6667, 0.441], ["Si", 0.3333, 0.0, 0.441], ["Si", 0.1667, 0.1667, 0.441], ["Si", 0.3333, 0.5, 0.441], ["Si", 0.5, 0.8333, 0.441], ["Si", 0.5, 0.3333, 0.441], ["Si", 0.6667, 0.6667, 0.441], ["Si", 0.8333, 0.0, 0.441], ["Si", 0.6667, 0.1667, 0.441], ["Si", 0.8333, 0.5, 0.441], ["Si", 0.0, 0.8333, 0.441], ["Si", 0.0, 0.3333, 0.441], ["C", 1.0, 0.5, 0.4271], ["C", 0.1667, 0.8333, 0.4271], ["C", 0.0, 0.0, 0.4271], ["C", 0.1667, 0.3333, 0.4271], ["C", 0.3333, 0.6667, 0.4271], ["C", 0.3333, 0.1667, 0.4271], ["C", 0.5, 0.5, 0.4271], ["C", 0.6667, 0.8333, 0.4271], ["C", 0.5, 1.0, 0.4271], ["C", 0.6667, 0.3333, 0.4271], ["C", 0.8333, 0.6667, 0.4271], ["C", 0.8333, 0.1667, 0.4271], ["Si", 1.0, 0.5, 0.385], ["Si", 0.1667, 0.8333, 0.385], ["Si", 0.0, 0.0, 0.385], ["Si", 0.1667, 0.3333, 0.385], ["Si", 0.3333, 0.6667, 0.385], ["Si", 0.3333, 0.1667, 0.385], ["Si", 0.5, 0.5, 0.385], ["Si", 0.6667, 0.8333, 0.385], ["Si", 0.5, 1.0, 0.385], ["Si", 0.6667, 0.3333, 0.385], ["Si", 0.8333, 0.6667, 0.385], ["Si", 0.8333, 0.1667, 0.385], ["C", 0.1667, 0.6667, 0.371], ["C", 0.3333, 0.0, 0.371], ["C", 0.1667, 0.1667, 0.371], ["C", 0.3333, 0.5, 0.371], ["C", 0.5, 0.8333, 0.371], ["C", 0.5, 0.3333, 0.371], ["C", 0.6667, 0.6667, 0.371], ["C", 0.8333, 0.0, 0.371], ["C", 0.6667, 0.1667, 0.371], ["C", 0.8333, 0.5, 0.371], ["C", 0.0, 0.8333, 0.371], ["C", 0.0, 0.3333, 0.371], ["H", 0.1667, 0.6667, 0.3473], ["H", 0.3333, 0.0, 0.3473], ["H", 0.1667, 0.1667, 0.3473], ["H", 0.3333, 0.5, 0.3473], ["H", 0.5, 0.8333, 0.3473], ["H", 0.5, 0.3333, 0.3473], ["H", 0.6667, 0.6667, 0.3473], ["H", 0.8333, 0.0, 0.3473], ["H", 0.6667, 0.1667, 0.3473], ["H", 0.8333, 0.5, 0.3473], ["H", 0.0, 0.8333, 0.3473], ["H", 0.0, 0.3333, 0.3473], ["Si", 0.9955, 0.506, 0.9974], ["Si", 0.1657, 0.838, 0.9984], ["Si", 0.9979, 0.0051, 0.0013], ["Si", 0.1637, 0.3369, 0.9999], ["Si", 0.3328, 0.6666, 0.9983], ["Si", 0.3347, 0.1709, 0.0002], ["Si", 0.4979, 0.5022, 0.0005], ["Si", 0.6641, 0.8361, 0.0027], ["Si", 0.4975, 0.0007, 0.9993], ["Si", 0.6641, 0.3385, 0.9999], ["Si", 0.8309, 0.6705, 0.0009], ["Si", 0.8302, 0.1705, 0.0007], ["C", 0.1658, 0.6697, 0.0116], ["C", 0.3314, 0.0019, 0.0133], ["C", 0.1658, 0.17, 0.0136], ["C", 0.3307, 0.5023, 0.0138], ["C", 0.496, 0.8338, 0.0139], ["C", 0.4982, 0.3361, 0.0145], ["C", 0.6648, 0.6692, 0.0149], ["C", 0.8318, 0.0035, 0.015], ["C", 0.6626, 0.1691, 0.0135], ["C", 0.832, 0.5039, 0.0138], ["C", 1.0, 0.8376, 0.0136], ["C", 0.9976, 0.3395, 0.0132], ["Si", 0.1664, 0.6669, 0.0549], ["Si", 0.333, 0.0001, 0.0556], ["Si", 0.1667, 0.1673, 0.0559], ["Si", 0.3327, 0.5006, 0.0557], ["Si", 0.4987, 0.8331, 0.056], ["Si", 0.4997, 0.3337, 0.0561], ["Si", 0.6663, 0.6667, 0.0564], ["Si", 0.8333, 0.0007, 0.0566], ["Si", 0.6657, 0.1671, 0.0556], ["Si", 0.8334, 0.5004, 0.0557], ["Si", 0.0004, 0.8341, 0.0559], ["Si", 0.9997, 0.3352, 0.0554], ["C", 0.1667, 0.5, 0.0698], ["C", 0.3333, 0.8333, 0.0698], ["C", 0.1667, 1.0, 0.0698], ["C", 0.3333, 0.3333, 0.0698], ["C", 0.5, 0.6667, 0.0698], ["C", 0.5, 0.1667, 0.0698], ["C", 0.6667, 0.5, 0.0698], ["C", 0.8333, 0.8333, 0.0698], ["C", 0.6667, 1.0, 0.0698], ["C", 0.8333, 0.3333, 0.0698], ["C", 0.0, 0.6667, 0.0698], ["C", 0.0, 0.1667, 0.0698], ["Si", 0.1667, 0.5, 0.1119], ["Si", 0.3333, 0.8333, 0.1119], ["Si", 0.1667, 1.0, 0.1119], ["Si", 0.3333, 0.3333, 0.1119], ["Si", 0.5, 0.6667, 0.1119], ["Si", 0.5, 0.1667, 0.1119], ["Si", 0.6667, 0.5, 0.1119], ["Si", 0.8333, 0.8333, 0.1119], ["Si", 0.6667, 1.0, 0.1119], ["Si", 0.8333, 0.3333, 0.1119], ["Si", 0.0, 0.6667, 0.1119], ["Si", 0.0, 0.1667, 0.1119], ["C", 0.1667, 0.6667, 0.1259], ["C", 0.3333, 0.0, 0.1259], ["C", 0.1667, 0.1667, 0.1259], ["C", 0.3333, 0.5, 0.1259], ["C", 0.5, 0.8333, 0.1259], ["C", 0.5, 0.3333, 0.1259], ["C", 0.6667, 0.6667, 0.1259], ["C", 0.8333, 0.0, 0.1259], ["C", 0.6667, 0.1667, 0.1259], ["C", 0.8333, 0.5, 0.1259], ["C", 0.0, 0.8333, 0.1259], ["C", 0.0, 0.3333, 0.1259], ["Si", 0.1667, 0.6667, 0.1678], ["Si", 0.3333, 0.0, 0.1678], ["Si", 0.1667, 0.1667, 0.1678], ["Si", 0.3333, 0.5, 0.1678], ["Si", 0.5, 0.8333, 0.1678], ["Si", 0.5, 0.3333, 0.1678], ["Si", 0.6667, 0.6667, 0.1678], ["Si", 0.8333, 0.0, 0.1678], ["Si", 0.6667, 0.1667, 0.1678], ["Si", 0.8333, 0.5, 0.1678], ["Si", 0.0, 0.8333, 0.1678], ["Si", 0.0, 0.3333, 0.1678], ["C", 1.0, 0.5, 0.1817], ["C", 0.1667, 0.8333, 0.1817], ["C", 0.0, 0.0, 0.1817], ["C", 0.1667, 0.3333, 0.1817], ["C", 0.3333, 0.6667, 0.1817], ["C", 0.3333, 0.1667, 0.1817], ["C", 0.5, 0.5, 0.1817], ["C", 0.6667, 0.8333, 0.1817], ["C", 0.5, 1.0, 0.1817], ["C", 0.6667, 0.3333, 0.1817], ["C", 0.8333, 0.6667, 0.1817], ["C", 0.8333, 0.1667, 0.1817], ["Si", 1.0, 0.5, 0.2237], ["Si", 0.1667, 0.8333, 0.2237], ["Si", 0.0, 0.0, 0.2237], ["Si", 0.1667, 0.3333, 0.2237], ["Si", 0.3333, 0.6667, 0.2237], ["Si", 0.3333, 0.1667, 0.2237], ["Si", 0.5, 0.5, 0.2237], ["Si", 0.6667, 0.8333, 0.2237], ["Si", 0.5, 1.0, 0.2237], ["Si", 0.6667, 0.3333, 0.2237], ["Si", 0.8333, 0.6667, 0.2237], ["Si", 0.8333, 0.1667, 0.2237], ["C", 0.1667, 0.6667, 0.2377], ["C", 0.3333, 0.0, 0.2377], ["C", 0.1667, 0.1667, 0.2377], ["C", 0.3333, 0.5, 0.2377], ["C", 0.5, 0.8333, 0.2377], ["C", 0.5, 0.3333, 0.2377], ["C", 0.6667, 0.6667, 0.2377], ["C", 0.8333, 0.0, 0.2377], ["C", 0.6667, 0.1667, 0.2377], ["C", 0.8333, 0.5, 0.2377], ["C", 0.0, 0.8333, 0.2377], ["C", 0.0, 0.3333, 0.2377], ["H", 0.1667, 0.6667, 0.2615], ["H", 0.3333, 0.0, 0.2615], ["H", 0.1667, 0.1667, 0.2615], ["H", 0.3333, 0.5, 0.2615], ["H", 0.5, 0.8333, 0.2615], ["H", 0.5, 0.3333, 0.2615], ["H", 0.6667, 0.6667, 0.2615], ["H", 0.8333, 0.0, 0.2615], ["H", 0.6667, 0.1667, 0.2615], ["H", 0.8333, 0.5, 0.2615], ["H", 0.0, 0.8333, 0.2615], ["H", 0.0, 0.3333, 0.2615], ["Al", 0.3333, 0.5666, 0.9258], ["Al", 0.9664, 0.222, 0.8729], ["O", 0.4344, 0.7079, 0.793], ["O", 0.1585, 0.6829, 0.6984], ["O", 0.8032, 0.8279, 0.9085], ["O", 0.9081, 0.4748, 0.7377], ["O", 0.9662, 0.3903, 0.8601], ["O", 0.6741, 0.0957, 0.8089], ["O", 0.5013, 0.0819, 0.863], ["O", 0.2729, 0.568, 0.8454], ["Ga", 0.6706, 0.871, 0.8856], ["Ga", 0.2966, 0.9419, 0.8684], ["O", 0.2434, 0.0831, 0.8604], ["Ga", 0.7802, 0.1701, 0.9277], ["O", 0.8192, 0.8969, 0.7429], ["O", 0.9443, 0.1048, 0.6979], ["Ga", 0.5057, 0.0844, 0.8196], ["O", 0.1612, 0.3366, 0.9638], ["O", 0.6597, 0.3434, 0.6466], ["O", 0.8338, 0.1671, 0.9651], ["O", 0.4203, 0.554, 0.6925], ["Al", 0.2855, 0.2464, 0.8868], ["O", 0.4372, 0.2274, 0.9078], ["O", 0.7512, 0.3082, 0.9108], ["O", 0.0793, 0.4087, 0.6906], ["O", 0.8759, 0.7085, 0.762], ["O", 0.3435, 0.8929, 0.8256], ["Ga", 0.6868, 0.5133, 0.6655], ["O", 0.7267, 0.1269, 0.7433], ["O", 0.6578, 0.8276, 0.6451], ["O", 0.0093, 0.5095, 0.6441], ["Ga", 0.9251, 0.9189, 0.7781], ["O", 0.4167, 0.187, 0.8044], ["O", 0.4092, 0.9275, 0.756], ["O", 0.0766, 0.9298, 0.8082], ["O", 0.9053, 0.6081, 0.8184], ["O", 0.6653, 0.5047, 0.9156], ["Al", 0.4857, 0.351, 0.7808], ["O", 0.1676, 0.3258, 0.6458], ["O", 0.1619, 0.836, 0.6454], ["Ga", 0.13, 0.5704, 0.8705], ["Ga", 0.4863, 0.3891, 0.9347], ["O", 0.1313, 0.6833, 0.7842], ["O", 0.3551, 0.1946, 0.6473], ["O", 0.102, 0.0732, 0.7553], ["O", 0.5737, 0.6347, 0.7493], ["Ga", 0.0763, 0.1848, 0.9385], ["O", 0.5797, 0.8414, 0.849], ["O", 0.6072, 0.2056, 0.7028], ["Ga", 0.2787, 0.0423, 0.9335], ["O", 0.5116, 0.4945, 0.6459], ["O", 0.2627, 0.5759, 0.7427], ["O", 0.5077, 0.0185, 0.6453], ["Ga", 0.8383, 0.2033, 0.7774], ["O", 0.6323, 0.3664, 0.7623], ["O", 0.9152, 0.0948, 0.796], ["Ga", 0.3369, 0.3675, 0.669], ["O", 0.6635, 0.3535, 0.964], ["Ga", 0.4864, 0.1466, 0.6686], ["Ga", 0.3923, 0.5118, 0.7326], ["Al", 0.5855, 0.6788, 0.7875], ["O", 0.9855, 0.0061, 0.9638], ["O", 0.4911, 0.7224, 0.9117], ["Al", 0.0004, 0.2429, 0.6701], ["O", 0.7196, 0.6665, 0.8622], ["O", 0.2109, 0.2741, 0.8109], ["O", 0.4967, 0.5073, 0.9649], ["Ga", 0.8081, 0.4787, 0.9372], ["Ga", 0.3095, 0.7404, 0.7653], ["O", 0.2552, 0.2614, 0.7021], ["Ga", 0.5957, 0.2513, 0.8847], ["Ga", 0.2249, 0.1086, 0.8204], ["O", 0.1643, 0.111, 0.9154], ["O", 0.9391, 0.6424, 0.9111], ["Ga", 0.7537, 0.9815, 0.8233], ["O", 0.0438, 0.902, 0.6974], ["O", 0.5852, 0.9051, 0.7041], ["Ga", 0.5076, 0.0168, 0.7227], ["Ga", 0.6009, 0.5002, 0.844], ["O", 0.9851, 0.5261, 0.9605], ["O", 0.3447, 0.1782, 0.9637], ["Ga", 0.4055, 0.7551, 0.8305], ["Al", 0.2699, 0.3987, 0.841], ["Ga", 0.8513, 0.424, 0.8323], ["O", 0.8315, 0.6827, 0.9645], ["O", 0.7435, 0.8229, 0.8022], ["Ga", 0.0954, 0.7675, 0.8175], ["O", 0.8316, 0.0489, 0.8616], ["O", 0.3199, 0.6563, 0.6473], ["Ga", 0.1859, 0.8553, 0.6859], ["O", 0.4128, 0.3874, 0.8582], ["O", 0.1488, 0.281, 0.868], ["Ga", 0.5222, 0.8565, 0.9414], ["O", 0.9585, 0.2118, 0.9122], ["O", 0.3481, 0.3624, 0.7596], ["O", 0.6666, 0.8404, 0.9657], ["O", 0.3345, 0.4062, 0.9152], ["Ga", 0.8237, 0.8374, 0.9481], ["O", 0.8729, 0.3771, 0.7946], ["O", 0.7025, 0.5131, 0.7055], ["O", 0.8569, 0.1859, 0.6457], ["Ga", 0.7731, 0.0107, 0.7209], ["Ga", 0.9173, 0.5642, 0.775], ["Ga", 0.1031, 0.0854, 0.7139], ["Ga", 0.0708, 0.4629, 0.7293], ["Ga", 0.8941, 0.8538, 0.669], ["O", 0.6763, 0.3741, 0.8512], ["Ga", 0.1204, 0.7103, 0.9294], ["O", 0.1833, 0.588, 0.9104], ["O", 0.138, 0.7419, 0.8584], ["O", 0.2676, 0.8959, 0.9095], ["Ga", 0.1489, 0.2522, 0.7709], ["Ga", 0.7101, 0.3645, 0.7268], ["O", 0.0283, 0.3082, 0.7553], ["Al", 0.7907, 0.662, 0.8959], ["O", 0.6499, 0.9929, 0.9134], ["O", 0.7319, 0.7578, 0.6922], ["O", 0.8346, 0.6752, 0.6456], ["O", 0.5466, 0.5095, 0.8052], ["Al", 0.1532, 0.5759, 0.6689], ["O", 0.1674, 0.849, 0.9612], ["O", 0.9944, 0.0052, 0.6444], ["O", 0.3572, 0.0097, 0.6971], ["Ga", 0.7561, 0.6985, 0.7305], ["O", 0.492, 0.9867, 0.963], ["O", 0.3446, 0.6694, 0.9611], ["Ga", 0.5528, 0.749, 0.6794]]}, "structure_after_r2scan": {"lattice_angstrom": [[9.228, 5.328, 0.0], [-9.228, 5.328, 0.0], [0.0, 0.0, 45.016]], "sites_fractional": [["Si", 0.0039, 0.5005, 0.609], ["Si", 0.1693, 0.8335, 0.6096], ["Si", 0.9985, 0.9979, 0.6084], ["Si", 0.1677, 0.3293, 0.6081], ["Si", 0.3319, 0.6631, 0.6108], ["Si", 0.338, 0.1673, 0.6099], ["Si", 0.5055, 0.4981, 0.6079], ["Si", 0.6647, 0.8304, 0.6093], ["Si", 0.5026, 1.0, 0.6094], ["Si", 0.6682, 0.332, 0.6095], ["Si", 0.8379, 0.6669, 0.6073], ["Si", 0.8373, 0.1669, 0.6099], ["C", 0.1696, 0.6671, 0.5951], ["C", 0.3357, 0.001, 0.5955], ["C", 0.1689, 0.164, 0.5955], ["C", 0.3362, 0.498, 0.5961], ["C", 0.4983, 0.8303, 0.596], ["C", 0.5023, 0.3315, 0.5946], ["C", 0.6692, 0.6658, 0.5947], ["C", 0.8318, 0.998, 0.5951], ["C", 0.6703, 0.1673, 0.5957], ["C", 0.8348, 0.4983, 0.5954], ["C", 0.0023, 0.8334, 0.5948], ["C", 0.0033, 0.3329, 0.5948], ["Si", 0.1677, 0.6671, 0.5533], ["Si", 0.3336, 0.0004, 0.5534], ["Si", 0.1672, 0.1659, 0.5531], ["Si", 0.3336, 0.4998, 0.5533], ["Si", 0.4991, 0.8326, 0.5536], ["Si", 0.5002, 0.3325, 0.5528], ["Si", 0.667, 0.6665, 0.5528], ["Si", 0.8325, 0.9995, 0.5532], ["Si", 0.6675, 0.167, 0.5534], ["Si", 0.8333, 0.4992, 0.5531], ["Si", 0.0004, 0.8333, 0.5529], ["Si", 0.0006, 0.3332, 0.553], ["C", 0.1667, 0.5, 0.539], ["C", 0.3333, 0.8333, 0.539], ["C", 0.1667, 1.0, 0.539], ["C", 0.3333, 0.3333, 0.539], ["C", 0.5, 0.6667, 0.539], ["C", 0.5, 0.1667, 0.539], ["C", 0.6667, 0.5, 0.539], ["C", 0.8333, 0.8333, 0.539], ["C", 0.6667, 1.0, 0.539], ["C", 0.8333, 0.3333, 0.539], ["C", 0.0, 0.6667, 0.539], ["C", 0.0, 0.1667, 0.539], ["Si", 0.1667, 0.5, 0.4969], ["Si", 0.3333, 0.8333, 0.4969], ["Si", 0.1667, 1.0, 0.4969], ["Si", 0.3333, 0.3333, 0.4969], ["Si", 0.5, 0.6667, 0.4969], ["Si", 0.5, 0.1667, 0.4969], ["Si", 0.6667, 0.5, 0.4969], ["Si", 0.8333, 0.8333, 0.4969], ["Si", 0.6667, 1.0, 0.4969], ["Si", 0.8333, 0.3333, 0.4969], ["Si", 0.0, 0.6667, 0.4969], ["Si", 0.0, 0.1667, 0.4969], ["C", 0.1667, 0.6667, 0.4829], ["C", 0.3333, 0.0, 0.4829], ["C", 0.1667, 0.1667, 0.4829], ["C", 0.3333, 0.5, 0.4829], ["C", 0.5, 0.8333, 0.4829], ["C", 0.5, 0.3333, 0.4829], ["C", 0.6667, 0.6667, 0.4829], ["C", 0.8333, 0.0, 0.4829], ["C", 0.6667, 0.1667, 0.4829], ["C", 0.8333, 0.5, 0.4829], ["C", 0.0, 0.8333, 0.4829], ["C", 0.0, 0.3333, 0.4829], ["Si", 0.1667, 0.6667, 0.441], ["Si", 0.3333, 0.0, 0.441], ["Si", 0.1667, 0.1667, 0.441], ["Si", 0.3333, 0.5, 0.441], ["Si", 0.5, 0.8333, 0.441], ["Si", 0.5, 0.3333, 0.441], ["Si", 0.6667, 0.6667, 0.441], ["Si", 0.8333, 0.0, 0.441], ["Si", 0.6667, 0.1667, 0.441], ["Si", 0.8333, 0.5, 0.441], ["Si", 0.0, 0.8333, 0.441], ["Si", 0.0, 0.3333, 0.441], ["C", 1.0, 0.5, 0.4271], ["C", 0.1667, 0.8333, 0.4271], ["C", 0.0, 0.0, 0.4271], ["C", 0.1667, 0.3333, 0.4271], ["C", 0.3333, 0.6667, 0.4271], ["C", 0.3333, 0.1667, 0.4271], ["C", 0.5, 0.5, 0.4271], ["C", 0.6667, 0.8333, 0.4271], ["C", 0.5, 1.0, 0.4271], ["C", 0.6667, 0.3333, 0.4271], ["C", 0.8333, 0.6667, 0.4271], ["C", 0.8333, 0.1667, 0.4271], ["Si", 1.0, 0.5, 0.385], ["Si", 0.1667, 0.8333, 0.385], ["Si", 0.0, 0.0, 0.385], ["Si", 0.1667, 0.3333, 0.385], ["Si", 0.3333, 0.6667, 0.385], ["Si", 0.3333, 0.1667, 0.385], ["Si", 0.5, 0.5, 0.385], ["Si", 0.6667, 0.8333, 0.385], ["Si", 0.5, 1.0, 0.385], ["Si", 0.6667, 0.3333, 0.385], ["Si", 0.8333, 0.6667, 0.385], ["Si", 0.8333, 0.1667, 0.385], ["C", 0.1667, 0.6667, 0.371], ["C", 0.3333, 0.0, 0.371], ["C", 0.1667, 0.1667, 0.371], ["C", 0.3333, 0.5, 0.371], ["C", 0.5, 0.8333, 0.371], ["C", 0.5, 0.3333, 0.371], ["C", 0.6667, 0.6667, 0.371], ["C", 0.8333, 0.0, 0.371], ["C", 0.6667, 0.1667, 0.371], ["C", 0.8333, 0.5, 0.371], ["C", 0.0, 0.8333, 0.371], ["C", 0.0, 0.3333, 0.371], ["H", 0.1667, 0.6667, 0.3473], ["H", 0.3333, 0.0, 0.3473], ["H", 0.1667, 0.1667, 0.3473], ["H", 0.3333, 0.5, 0.3473], ["H", 0.5, 0.8333, 0.3473], ["H", 0.5, 0.3333, 0.3473], ["H", 0.6667, 0.6667, 0.3473], ["H", 0.8333, 0.0, 0.3473], ["H", 0.6667, 0.1667, 0.3473], ["H", 0.8333, 0.5, 0.3473], ["H", 0.0, 0.8333, 0.3473], ["H", 0.0, 0.3333, 0.3473], ["Si", 0.9959, 0.5017, 0.9981], ["Si", 0.1645, 0.8334, 0.9987], ["Si", 0.9982, 0.0029, 0.0006], ["Si", 0.1645, 0.3348, 0.9995], ["Si", 0.3325, 0.665, 0.9993], ["Si", 0.3351, 0.1678, 0.0002], ["Si", 0.4954, 0.5003, 0.9994], ["Si", 0.6651, 0.8346, 0.0019], ["Si", 0.4962, 0.9973, 0.9986], ["Si", 0.6631, 0.335, 1.0], ["Si", 0.8308, 0.6683, 0.0003], ["Si", 0.8301, 0.1681, 0.0005], ["C", 0.1651, 0.6668, 0.0122], ["C", 0.331, 0.999, 0.0132], ["C", 0.1666, 0.1681, 0.0131], ["C", 0.3304, 0.5001, 0.0139], ["C", 0.4973, 0.8328, 0.0137], ["C", 0.4979, 0.3353, 0.014], ["C", 0.6634, 0.6662, 0.014], ["C", 0.8321, 0.0016, 0.0146], ["C", 0.6616, 0.1662, 0.0133], ["C", 0.8315, 0.5011, 0.0134], ["C", 0.9996, 0.8353, 0.0134], ["C", 0.9984, 0.3361, 0.0132], ["Si", 0.1662, 0.6663, 0.0552], ["Si", 0.3329, 0.9996, 0.0555], ["Si", 0.1666, 0.1669, 0.0557], ["Si", 0.3327, 0.5, 0.0558], ["Si", 0.4993, 0.8332, 0.0559], ["Si", 0.4997, 0.3338, 0.0559], ["Si", 0.6658, 0.666, 0.056], ["Si", 0.8333, 0.0003, 0.0563], ["Si", 0.6652, 0.1663, 0.0555], ["Si", 0.8331, 0.5, 0.0556], ["Si", 0.0003, 0.8338, 0.0557], ["Si", 0.9999, 0.3345, 0.0555], ["C", 0.1667, 0.5, 0.0698], ["C", 0.3333, 0.8333, 0.0698], ["C", 0.1667, 1.0, 0.0698], ["C", 0.3333, 0.3333, 0.0698], ["C", 0.5, 0.6667, 0.0698], ["C", 0.5, 0.1667, 0.0698], ["C", 0.6667, 0.5, 0.0698], ["C", 0.8333, 0.8333, 0.0698], ["C", 0.6667, 1.0, 0.0698], ["C", 0.8333, 0.3333, 0.0698], ["C", 0.0, 0.6667, 0.0698], ["C", 0.0, 0.1667, 0.0698], ["Si", 0.1667, 0.5, 0.1119], ["Si", 0.3333, 0.8333, 0.1119], ["Si", 0.1667, 1.0, 0.1119], ["Si", 0.3333, 0.3333, 0.1119], ["Si", 0.5, 0.6667, 0.1119], ["Si", 0.5, 0.1667, 0.1119], ["Si", 0.6667, 0.5, 0.1119], ["Si", 0.8333, 0.8333, 0.1119], ["Si", 0.6667, 1.0, 0.1119], ["Si", 0.8333, 0.3333, 0.1119], ["Si", 0.0, 0.6667, 0.1119], ["Si", 0.0, 0.1667, 0.1119], ["C", 0.1667, 0.6667, 0.1259], ["C", 0.3333, 0.0, 0.1259], ["C", 0.1667, 0.1667, 0.1259], ["C", 0.3333, 0.5, 0.1259], ["C", 0.5, 0.8333, 0.1259], ["C", 0.5, 0.3333, 0.1259], ["C", 0.6667, 0.6667, 0.1259], ["C", 0.8333, 0.0, 0.1259], ["C", 0.6667, 0.1667, 0.1259], ["C", 0.8333, 0.5, 0.1259], ["C", 0.0, 0.8333, 0.1259], ["C", 0.0, 0.3333, 0.1259], ["Si", 0.1667, 0.6667, 0.1678], ["Si", 0.3333, 0.0, 0.1678], ["Si", 0.1667, 0.1667, 0.1678], ["Si", 0.3333, 0.5, 0.1678], ["Si", 0.5, 0.8333, 0.1678], ["Si", 0.5, 0.3333, 0.1678], ["Si", 0.6667, 0.6667, 0.1678], ["Si", 0.8333, 0.0, 0.1678], ["Si", 0.6667, 0.1667, 0.1678], ["Si", 0.8333, 0.5, 0.1678], ["Si", 0.0, 0.8333, 0.1678], ["Si", 0.0, 0.3333, 0.1678], ["C", 1.0, 0.5, 0.1817], ["C", 0.1667, 0.8333, 0.1817], ["C", 0.0, 0.0, 0.1817], ["C", 0.1667, 0.3333, 0.1817], ["C", 0.3333, 0.6667, 0.1817], ["C", 0.3333, 0.1667, 0.1817], ["C", 0.5, 0.5, 0.1817], ["C", 0.6667, 0.8333, 0.1817], ["C", 0.5, 1.0, 0.1817], ["C", 0.6667, 0.3333, 0.1817], ["C", 0.8333, 0.6667, 0.1817], ["C", 0.8333, 0.1667, 0.1817], ["Si", 1.0, 0.5, 0.2237], ["Si", 0.1667, 0.8333, 0.2237], ["Si", 0.0, 0.0, 0.2237], ["Si", 0.1667, 0.3333, 0.2237], ["Si", 0.3333, 0.6667, 0.2237], ["Si", 0.3333, 0.1667, 0.2237], ["Si", 0.5, 0.5, 0.2237], ["Si", 0.6667, 0.8333, 0.2237], ["Si", 0.5, 1.0, 0.2237], ["Si", 0.6667, 0.3333, 0.2237], ["Si", 0.8333, 0.6667, 0.2237], ["Si", 0.8333, 0.1667, 0.2237], ["C", 0.1667, 0.6667, 0.2377], ["C", 0.3333, 0.0, 0.2377], ["C", 0.1667, 0.1667, 0.2377], ["C", 0.3333, 0.5, 0.2377], ["C", 0.5, 0.8333, 0.2377], ["C", 0.5, 0.3333, 0.2377], ["C", 0.6667, 0.6667, 0.2377], ["C", 0.8333, 0.0, 0.2377], ["C", 0.6667, 0.1667, 0.2377], ["C", 0.8333, 0.5, 0.2377], ["C", 0.0, 0.8333, 0.2377], ["C", 0.0, 0.3333, 0.2377], ["H", 0.1667, 0.6667, 0.2615], ["H", 0.3333, 0.0, 0.2615], ["H", 0.1667, 0.1667, 0.2615], ["H", 0.3333, 0.5, 0.2615], ["H", 0.5, 0.8333, 0.2615], ["H", 0.5, 0.3333, 0.2615], ["H", 0.6667, 0.6667, 0.2615], ["H", 0.8333, 0.0, 0.2615], ["H", 0.6667, 0.1667, 0.2615], ["H", 0.8333, 0.5, 0.2615], ["H", 0.0, 0.8333, 0.2615], ["H", 0.0, 0.3333, 0.2615], ["Al", 0.343, 0.5304, 0.9324], ["Al", 0.9771, 0.1837, 0.873], ["O", 0.4382, 0.6678, 0.7926], ["O", 0.1682, 0.6701, 0.6981], ["O", 0.8002, 0.8022, 0.9082], ["O", 0.9139, 0.4397, 0.7385], ["O", 0.9798, 0.353, 0.8606], ["O", 0.6772, 0.0475, 0.8085], ["O", 0.5109, 0.0418, 0.8636], ["O", 0.2827, 0.5264, 0.8466], ["Ga", 0.6652, 0.8406, 0.887], ["Ga", 0.3068, 0.8999, 0.87], ["O", 0.2547, 0.0407, 0.8611], ["Ga", 0.7969, 0.1453, 0.927], ["O", 0.8162, 0.8573, 0.7421], ["O", 0.9443, 0.0791, 0.6981], ["Ga", 0.5136, 0.0433, 0.8203], ["O", 0.1705, 0.3386, 0.9629], ["O", 0.6592, 0.3365, 0.6469], ["O", 0.8312, 0.1729, 0.9653], ["O", 0.4215, 0.5271, 0.6927], ["Al", 0.2968, 0.2013, 0.8872], ["O", 0.4502, 0.1937, 0.9087], ["O", 0.762, 0.2829, 0.911], ["O", 0.0729, 0.3827, 0.6905], ["O", 0.8796, 0.6727, 0.7615], ["O", 0.3516, 0.8519, 0.8256], ["Ga", 0.6915, 0.5101, 0.6658], ["O", 0.7293, 0.0929, 0.7438], ["O", 0.6602, 0.8177, 0.6453], ["O", 0.0118, 0.5038, 0.6445], ["Ga", 0.9275, 0.8734, 0.7767], ["O", 0.4251, 0.1455, 0.8049], ["O", 0.4117, 0.8872, 0.7543], ["O", 0.0873, 0.8887, 0.8081], ["O", 0.9179, 0.5701, 0.8186], ["O", 0.6666, 0.4791, 0.9158], ["Al", 0.4887, 0.3099, 0.7815], ["O", 0.1686, 0.3147, 0.6458], ["O", 0.164, 0.836, 0.645], ["Ga", 0.1438, 0.5308, 0.8731], ["Ga", 0.4949, 0.3571, 0.9374], ["O", 0.1387, 0.6456, 0.7839], ["O", 0.357, 0.1881, 0.6477], ["O", 0.1023, 0.0324, 0.7549], ["O", 0.5706, 0.5869, 0.749], ["Ga", 0.122, 0.1881, 0.9364], ["O", 0.5846, 0.799, 0.8496], ["O", 0.6146, 0.1795, 0.7026], ["Ga", 0.2956, 0.0114, 0.936], ["O", 0.5159, 0.4903, 0.6455], ["O", 0.2625, 0.5327, 0.7423], ["O", 0.5067, 0.008, 0.6451], ["Ga", 0.8385, 0.1605, 0.7781], ["O", 0.6363, 0.3333, 0.7622], ["O", 0.9224, 0.0533, 0.7959], ["Ga", 0.3378, 0.3494, 0.668], ["O", 0.6573, 0.3469, 0.9635], ["Ga", 0.492, 0.1361, 0.6689], ["Ga", 0.3858, 0.4587, 0.7318], ["Al", 0.5868, 0.6348, 0.787], ["O", 0.9899, 0.0061, 0.9632], ["O", 0.4884, 0.6941, 0.9138], ["Al", 0.998, 0.2162, 0.6694], ["O", 0.7343, 0.6292, 0.8615], ["O", 0.2185, 0.2306, 0.8125], ["O", 0.4806, 0.4948, 0.9628], ["Ga", 0.8116, 0.4513, 0.9359], ["Ga", 0.3144, 0.7007, 0.7641], ["O", 0.2572, 0.2492, 0.7032], ["Ga", 0.6039, 0.2129, 0.885], ["Ga", 0.2337, 0.065, 0.8211], ["O", 0.1759, 0.0718, 0.9162], ["O", 0.9449, 0.6189, 0.9116], ["Ga", 0.7612, 0.9383, 0.8236], ["O", 0.0469, 0.8855, 0.6962], ["O", 0.5862, 0.8761, 0.7034], ["Ga", 0.5061, 0.986, 0.7213], ["Ga", 0.6118, 0.4617, 0.8447], ["O", 0.9877, 0.5157, 0.961], ["O", 0.3504, 0.1703, 0.9634], ["Ga", 0.411, 0.7123, 0.8304], ["Al", 0.2808, 0.3577, 0.8423], ["Ga", 0.8637, 0.3869, 0.8331], ["O", 0.8316, 0.6805, 0.9641], ["O", 0.7462, 0.7807, 0.8015], ["Ga", 0.1091, 0.7293, 0.8182], ["O", 0.8348, 0.0155, 0.8616], ["O", 0.3205, 0.6432, 0.6477], ["Ga", 0.1901, 0.8386, 0.685], ["O", 0.4238, 0.3471, 0.8597], ["O", 0.1585, 0.2361, 0.8687], ["Ga", 0.512, 0.8386, 0.9409], ["O", 0.9721, 0.1778, 0.9124], ["O", 0.3469, 0.3165, 0.761], ["O", 0.6692, 0.8396, 0.9648], ["O", 0.3276, 0.3598, 0.9174], ["Ga", 0.8297, 0.8365, 0.9475], ["O", 0.8757, 0.3349, 0.7953], ["O", 0.7112, 0.4871, 0.7056], ["O", 0.8563, 0.1761, 0.6456], ["Ga", 0.7718, 0.9761, 0.7211], ["Ga", 0.9252, 0.5302, 0.7755], ["Ga", 0.1073, 0.0649, 0.7141], ["Ga", 0.0697, 0.4155, 0.7304], ["Ga", 0.8968, 0.8421, 0.6685], ["O", 0.6849, 0.3325, 0.8511], ["Ga", 0.1251, 0.6787, 0.9309], ["O", 0.1874, 0.5505, 0.9131], ["O", 0.1521, 0.701, 0.8595], ["O", 0.2834, 0.8606, 0.9113], ["Ga", 0.1466, 0.2053, 0.7734], ["Ga", 0.7169, 0.3365, 0.7267], ["O", 0.0304, 0.2636, 0.7561], ["Al", 0.7953, 0.6379, 0.8968], ["O", 0.6513, 0.9719, 0.9133], ["O", 0.7293, 0.7226, 0.6905], ["O", 0.8399, 0.6678, 0.6448], ["O", 0.549, 0.4681, 0.8061], ["Al", 0.1524, 0.5548, 0.6697], ["O", 0.1687, 0.8354, 0.9614], ["O", 0.9924, 0.0008, 0.6448], ["O", 0.36, 0.9951, 0.6971], ["Ga", 0.7535, 0.6607, 0.7297], ["O", 0.4817, 0.9764, 0.9619], ["O", 0.344, 0.6633, 0.9622], ["Ga", 0.5495, 0.7204, 0.6781]]}, "definitions": "The barrier for holes is the channel's valence edge less the insulator's, and that for electrons is the insulator's conduction edge less the channel's. By our own rule, the glass's valence edge passes over one filled level for every 20 anions, which in oxides usually puts it 0.2 to 0.7 eV under the highest, and with nitrogen can put it further. Its conduction edge passes over up to as many empty levels that are spread over fewer than ten atoms.", "run_times": ["r²SCAN and HSE06 on the channel's crystal (8 atoms): 8 s on 16 vCPUs (Intel Xeon).", "melt, quench and vibrations of the glass with PET-MAD, 6 runs (125 atoms): 2,249 to 2,821 s each on 4 vCPUs (AMD EPYC).", "r²SCAN relaxation of the glass in the DFT code, 6 runs (125 atoms): 115 to 425 s each on 16 vCPUs (AMD EPYC, Intel Xeon).", "levels of the glass in the DFT code, once with HSE06 and twice with dielectric-dependent PBE0, 6 runs (125 atoms): 427 to 849 s each on 16 vCPUs (AMD EPYC, Intel Xeon).", "melt and quench of the insulator on the channel with PET-MAD, 10 runs (295 atoms): 1,095 to 3,168 s each on 16 vCPUs (AMD EPYC, Intel Xeon).", "r²SCAN relaxation of the stack in the DFT code, 10 runs (391 atoms): 249 to 512 s each on 16 vCPUs (Intel Xeon)."]}